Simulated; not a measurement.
{"formula": "LaGaV2O8", "space_group": "P-3m1", "property": "orbital make-up of the electronic states", "method": {"name": "r²SCAN, with Löwdin's projections of the states", "program": "our DFT code", "known_error": "In our tests on 61 crystals, our DFT code and VASP agreed within 0.05 eV on a centre and 1 point on a share nine times in ten, but another choice of orbitals often changes a share by 10 to 60% of itself, and typically moves a centre by 0.1 eV, or by 0.3 for an early metal's d and 0.7 for a metal's p."}, "notes": ["Our DFT code projects the states on free atoms' orbitals, made orthogonal by Löwdin's method, and our own script averages over energy, so counts and shares are approximate.", "A shell's centre is the mean energy of the middle 80% of its filled states, over all its element's atoms, and its marks are the means around their 10% and 90% points. Its count includes its share of the bonds, so a formally empty shell has one too.", "What a shell has below the lowest energy that is counted, as in the 2s bands of N, O and F, is left out, so its count can be short.", "Energies are from the valence-band top, and states are counted down to −12 eV, or −17 for Ga 4s. A shell may have gaps between its marks, so its centre is a mean and needn't be a level. Weight in a distant band can pull a mark far out, and the centre too.", "The shares of the highest filled and the lowest empty state are means over any states that are degenerate with them. Those within 0.3 eV can differ, since a flatter band nearby can outweigh that state.", "The rest of the states lies in shells that aren't named, such as most elements' outer s, or in no orbital, as between the atoms. Most metals' empty p shells aren't projected on, so their neighbours' counts and shares take in part of that weight.", "The d shell of La is wide enough to take in part of the neighbours' states, so its weight in the filled states can be too high.", "The f shell of La is empty in the free atom, so its count is mixed in from other states, and its weight in the filled states depends much on the projection.", "r²SCAN puts the empty f levels of La too low, so their share of the lowest empty states can be too high.", "The remaining notes are on the crystal's structure and ground state.", "In our tests on thirteen oxides of pentavalent V, the gap in r²SCAN was from 13% narrower than the measured one to 30% wider, and more often wider."], "structure": {"cell": {"a": 5.452, "c": 6.572}, "sites": [["La", "1a", 0, 0, 0], ["Ga", "1b", 0, 0, 0.5], ["V", "2d", "1/3", "2/3", 0.2375], ["O", "2d", "1/3", "2/3", 0.9859], ["O", "6i", 0.1583, 0.8417, 0.3096]], "relaxed_in": "r²SCAN", "starting_structure": "a calculated one from the Alexandria database"}, "values": {"filled_shells": {"La 5d": {"electrons_per_atom": 1.0, "centre_eV": -2.62, "lower_mark_eV": -4.2, "upper_mark_eV": -1.1}, "La 4f": {"electrons_per_atom": 0.2, "centre_eV": -1.55, "lower_mark_eV": -3.5, "upper_mark_eV": -0.6}, "Ga 4s": {"electrons_per_atom": 0.4, "centre_eV": -6.28, "lower_mark_eV": -6.4, "upper_mark_eV": -4.4}, "Ga 4p": {"electrons_per_atom": 0.6, "centre_eV": -4.15, "lower_mark_eV": -4.9, "upper_mark_eV": -2.2}, "V 3d": {"electrons_per_atom": 2.9, "centre_eV": -3.15, "lower_mark_eV": -4.6, "upper_mark_eV": -2.0}, "O 2p": {"electrons_per_atom": 4.8, "centre_eV": -2.18, "lower_mark_eV": -4.3, "upper_mark_eV": -0.6}}, "shares_within_0.3_eV_of_the_valence_band_top_percent": {"O 2p": 98, "V 3d": 1, "the rest": 1}, "shares_within_0.3_eV_of_the_conduction_band_bottom_percent": {"V 3d": 67, "O 2p": 23, "La 4f": 3, "La 5d": 2, "Ga 4s": 1, "Ga 4p": 1, "the rest": 3}, "shares_of_the_highest_filled_state_percent": {"O 2p": 99, "the rest": 1}, "shares_of_the_lowest_empty_state_percent": {"V 3d": 68, "O 2p": 21, "Ga 4s": 4, "La 5d": 3, "the rest": 4}}, "ground_state": {"method": "r²SCAN", "program": "our DFT code", "energy_above_hull_meV_per_atom": 52, "magnetic_order": "none"}, "run_times": {"this_property": ["Our DFT code, r²SCAN single point with density of states (12 atoms, 144 k-points, 1,296-point k-mesh for the density of states): 13 s on 16 vCPUs (AMD EPYC)."]}}